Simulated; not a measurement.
{"pair": "Si–Kr", "atomic_numbers": [14, 36], "series": ["Short-range repulsion between Si and another atom", "Short-range repulsion between Kr and another atom"], "about": "The energy of two neutral atoms as they're pushed together, over that of the separate atoms in the same method. It sets how an ion scatters and slows in plasma etching, sputtering and implantation. Each value is that of the lowest electronic state found with the nuclei at rest. A real collision can be too fast to stay in that state, and can eject electrons, and in a solid the neighbours change the last few eV.", "method": "All-electron calculations in PySCF, spin-unrestricted, with scalar relativity (spin-free X2C), Gaussian nuclei, density fitting and no spin–orbit coupling. The basis is Dyall's uncontracted all-electron triple-zeta one, to which we added even-tempered diffuse functions, and d and f functions in its gaps. It has no counterpoise correction. Of the functionals, r²SCAN is the main one, and only ωB97M-V has a term for dispersion.", "search": "At each distance r²SCAN searched the spins and the numbers of filled σ, π, δ and φ orbitals, in the like double-zeta basis, with real orbitals and the symmetry C2v. It moved one electron at a time, tried the neighbouring distances' configurations and orbitals, and tried opposite spins on the two atoms. The other methods ranked up to twelve of its configurations within 2 eV of its lowest, in that basis. Its own lowest few and each of theirs were then run in the triple-zeta basis, where each method gives its lowest. They all start from r²SCAN's orbitals, so they can miss a state that it puts higher or lacks, as where Hartree–Fock would part the two spins further, or slide into another of the same symmetry. No solution's stability was tested, so one may be a saddle point, and too high. For each free atom, up to eight within 2 eV were run in every method. A d-block atom was also run from every high-spin filling of its s and d orbitals, and of their hybrids. Under about 100 eV, Hartree–Fock then made a like search of its own for the pair, and gives the lower of its two results. MP2 and CCSD(T) weren't run on that search's states.", "correlated_methods": "CCSD(T) is unrestricted MP2 in the triple-zeta basis, plus the difference between CCSD(T) and MP2 in the double-zeta one, without its highest empty orbitals. For the pair it's the lowest over the configurations that are lowest in r²SCAN, ωB97M-V or MP2. A run with an amplitude over 0.6 has broken down, and isn't counted, for the pair or for an atom. CCSD(T) also needs the same Hartree–Fock determinant in both bases. So under 100 eV it isn't given where a jump in the difference between their MP2 correlation energies suggests otherwise, as at about 0.2% of points. MP2 and CCSD(T) correlate the outer 12 of the 50 electrons, and are given only at distances where a gap still lies between those and the rest. In MP2 tests of four heavy pairs that freeze shallow shells, that raised the repulsion by up to 4% at 20 to 110 eV, and by up to 16% at a few eV.", "formulas": "ZBL, Kr–C and Molière aren't calculations of this pair. They're the general screened Coulomb formulas that simulators of sputtering and implantation use, with the last two on Firsov's screening length, as in SDTrimSP's manual (Mutzke et al., report IPP 2019-02).", "numerical_checks": "A sample of 89 pairs was searched again, about twice as widely. Atoms with open d shells are the hardest to search, and there is one such atom in 39 of those pairs, and two in 14. Of the sample's 1845 distances, the second search was over 0.05 eV lower at 5 (at worst by 0.08 eV, for Mg–La at 2.2 Å, or 4% of its energy of 2.11 eV), and the first at 4 (at worst by 0.12 eV, for Br–Zr at 2 Å, or 7.1% of its energy of -1.67 eV). At 24 test geometries of 12 pairs, a much finer grid, exact integrals on the same density, and dropping fewer nearly dependent functions each moved r²SCAN's repulsion by at most 0.004 eV, and at most 0.7%.", "lab_check": "This sort of pair hasn't been checked against measurements, which we have only for pairs of noble gases. Pairs of noble gases missed our check against 26 curves of 14 pairs, which were fitted to the scattering of fast beams between 1954 and 1974, and mostly come from one review (Leonas, Sov. Phys. Usp. 15, 266 (1973)). At the middles of those curves, from 0.4 to 78 eV, r²SCAN's closest approach is off by a mean 5.4% (the mark was 5%, the signed mean is +3.7% and the worst 13%), CCSD(T)'s by 5.4% and the ZBL formula's by 9.7%. In its changes between pairs, of a mean 0.61 Å, r²SCAN is off by 21% (the mark was a third), with the right sign in 219 of the 222 over 0.1 Å.", "free_atoms_in_r²SCAN": {"Si": {"spin": 2, "highest_filled_level_eV": -4.9}, "Kr": {"spin": 0, "highest_filled_level_eV": -9.65}}, "energies_eV": [{"distance_Å": 0.2, "r²SCAN": 9514.1, "LDA": 9495.8, "PBE0": 9510.7, "ωB97M-V": 9514.9, "Hartree–Fock": 9526.2, "MP2": 9522.1, "CCSD(T)": 9523.0, "ZBL": 9286.2, "Kr–C": 9299.0, "Molière": 9010.5}, {"distance_Å": 0.25, "r²SCAN": 5912.1, "LDA": 5897.2, "PBE0": 5909.8, "ωB97M-V": 5913.7, "Hartree–Fock": 5923.6, "MP2": 5920.9, "CCSD(T)": 5921.6, "ZBL": 5757.7, "Kr–C": 5828.8, "Molière": 5755.9}, {"distance_Å": 0.3, "r²SCAN": 3843.4, "LDA": 3831.4, "PBE0": 3841.4, "ωB97M-V": 3844.8, "Hartree–Fock": 3851.3, "MP2": 3849.4, "CCSD(T)": 3850.0, "ZBL": 3776.3, "Kr–C": 3865.4, "Molière": 3925.0}, {"distance_Å": 0.35, "r²SCAN": 2622.6, "LDA": 2612.3, "PBE0": 2620.9, "ωB97M-V": 2623.9, "Hartree–Fock": 2629.1, "MP2": 2627.0, "CCSD(T)": 2627.6, "ZBL": 2582.0, "Kr–C": 2667.4, "Molière": 2802.1}, {"distance_Å": 0.4, "r²SCAN": 1872.7, "LDA": 1863.5, "PBE0": 1871.2, "ωB97M-V": 1874.0, "Hartree–Fock": 1879.0, "MP2": 1876.8, "CCSD(T)": 1877.4, "ZBL": 1823.8, "Kr–C": 1896.9, "Molière": 2067.5}, {"distance_Å": 0.45, "r²SCAN": 1387.4, "LDA": 1379.0, "PBE0": 1386.3, "ωB97M-V": 1388.7, "Hartree–Fock": 1394.6, "MP2": 1392.1, "CCSD(T)": 1392.8, "ZBL": 1322.5, "Kr–C": 1381.6, "Molière": 1562.6}, {"distance_Å": 0.5, "r²SCAN": 1045.0, "LDA": 1037.5, "PBE0": 1044.3, "ωB97M-V": 1046.2, "Hartree–Fock": 1052.6, "MP2": 1050.3, "CCSD(T)": 1050.8, "ZBL": 980.0, "Kr–C": 1026.4, "Molière": 1202.5}, {"distance_Å": 0.6, "r²SCAN": 592.7, "LDA": 587.5, "PBE0": 592.2, "ωB97M-V": 593.2, "Hartree–Fock": 596.6, "MP2": 594.7, "CCSD(T)": 594.8, "ZBL": 566.3, "Kr–C": 594.2, "Molière": 739.9}, {"distance_Å": 0.7, "r²SCAN": 353.9, "LDA": 349.9, "PBE0": 353.6, "ωB97M-V": 354.3, "Hartree–Fock": 357.2, "MP2": 355.3, "CCSD(T)": 355.3, "ZBL": 344.7, "Kr–C": 361.8, "Molière": 471.3}, {"distance_Å": 0.8, "r²SCAN": 227.0, "LDA": 224.0, "PBE0": 227.0, "ωB97M-V": 227.7, "Hartree–Fock": 230.0, "MP2": 228.4, "CCSD(T)": 228.5, "ZBL": 218.0, "Kr–C": 228.9, "Molière": 307.3}, {"distance_Å": 0.9, "r²SCAN": 153.2, "LDA": 150.6, "PBE0": 153.1, "ωB97M-V": 153.7, "Hartree–Fock": 156.1, "MP2": 154.5, "CCSD(T)": 154.6, "ZBL": 142.1, "Kr–C": 149.2, "Molière": 203.8}, {"distance_Å": 1.0, "r²SCAN": 105.8, "LDA": 103.6, "PBE0": 105.8, "ωB97M-V": 106.3, "Hartree–Fock": 108.7, "MP2": 107.1, "CCSD(T)": 107.3, "ZBL": 94.81, "Kr–C": 99.52, "Molière": 136.9}, {"distance_Å": 1.1, "r²SCAN": 73.22, "LDA": 71.19, "PBE0": 73.15, "ωB97M-V": 73.58, "Hartree–Fock": 75.85, "MP2": 74.39, "CCSD(T)": 74.54, "ZBL": 64.57, "Kr–C": 67.59, "Molière": 92.93}, {"distance_Å": 1.2, "r²SCAN": 50.17, "LDA": 48.4, "PBE0": 50.09, "ωB97M-V": 50.47, "Hartree–Fock": 52.51, "MP2": 51.15, "CCSD(T)": 51.31, "ZBL": 44.75, "Kr–C": 46.56, "Molière": 63.61}, {"distance_Å": 1.3, "r²SCAN": 34.06, "LDA": 32.57, "PBE0": 34.01, "ωB97M-V": 34.34, "Hartree–Fock": 36.11, "MP2": 34.86, "CCSD(T)": 35.02, "ZBL": 31.51, "Kr–C": 32.44, "Molière": 43.84}, {"distance_Å": 1.4, "r²SCAN": 23.0, "LDA": 21.76, "PBE0": 22.97, "ωB97M-V": 23.27, "Hartree–Fock": 24.79, "MP2": 23.66, "CCSD(T)": 23.82, "ZBL": 22.51, "Kr–C": 22.81, "Molière": 30.4}, {"distance_Å": 1.5, "r²SCAN": 15.48, "LDA": 14.46, "PBE0": 15.48, "ωB97M-V": 15.75, "Hartree–Fock": 17.06, "MP2": 16.05, "CCSD(T)": 16.19, "ZBL": 16.29, "Kr–C": 16.15, "Molière": 21.19}, {"distance_Å": 1.6, "r²SCAN": 10.41, "LDA": 9.552, "PBE0": 10.43, "ωB97M-V": 10.68, "Hartree–Fock": 11.8, "MP2": 10.9, "CCSD(T)": 11.03, "ZBL": 11.94, "Kr–C": 11.51, "Molière": 14.83}, {"distance_Å": 1.8, "r²SCAN": 4.679, "LDA": 4.045, "PBE0": 4.71, "ωB97M-V": 4.939, "Hartree–Fock": 5.789, "MP2": 5.067, "CCSD(T)": 5.167, "ZBL": 6.623, "Kr–C": 5.925, "Molière": 7.351}, {"distance_Å": 2.0, "r²SCAN": 2.054, "LDA": 1.547, "PBE0": 2.083, "ωB97M-V": 2.285, "Hartree–Fock": 2.96, "MP2": 2.376, "CCSD(T)": 2.449, "ZBL": 3.819, "Kr–C": 3.096, "Molière": 3.689}, {"distance_Å": 2.2, "r²SCAN": 0.844, "LDA": 0.415, "PBE0": 0.862, "ωB97M-V": 1.024, "Hartree–Fock": 1.578, "MP2": 1.104, "CCSD(T)": 1.157, "ZBL": 2.273, "Kr–C": 1.636, "Molière": 1.87}, {"distance_Å": 2.4, "r²SCAN": 0.291, "LDA": -0.076, "PBE0": 0.298, "ωB97M-V": 0.415, "Hartree–Fock": 0.867, "MP2": 0.488, "CCSD(T)": 0.527, "ZBL": 1.389, "Kr–C": 0.872, "Molière": 0.956}, {"distance_Å": 2.6, "r²SCAN": 0.048, "LDA": -0.259, "PBE0": 0.051, "ωB97M-V": 0.125, "Hartree–Fock": 0.484, "MP2": 0.184, "CCSD(T)": 0.215, "ZBL": 0.866, "Kr–C": 0.469, "Molière": 0.492}, {"distance_Å": 2.8, "r²SCAN": -0.05, "LDA": -0.294, "PBE0": -0.045, "ωB97M-V": -0.004, "Hartree–Fock": 0.27, "MP2": 0.038, "CCSD(T)": 0.063, "ZBL": 0.549, "Kr–C": 0.253, "Molière": 0.255}], "closest_approach": {"about": "The turning point of a head-on collision with that energy in the centre-of-mass frame, by interpolating each method's energies.", "values": [{"energy_eV": 1, "distance_Å": {"r²SCAN": 2.164, "LDA": 2.077, "PBE0": 2.168, "ωB97M-V": 2.206, "Hartree–Fock": 2.352, "MP2": 2.225, "CCSD(T)": 2.238, "ZBL": 2.538, "Kr–C": 2.356, "Molière": 2.386}, "formulas'_errors_in_%_of_r²SCAN's_distance": {"ZBL": 17.3, "Kr–C": 8.9, "Molière": 10.3}, "of_the_methods_but_Hartree–Fock": {"spread_in_%_of_r²SCAN's_distance": 7.5, "against_ZBL": "all stop the atoms closer together"}}, {"energy_eV": 3, "distance_Å": {"r²SCAN": 1.909, "LDA": 1.866, "PBE0": 1.912, "ωB97M-V": 1.93, "Hartree–Fock": 1.996, "MP2": 1.938, "CCSD(T)": 1.945, "ZBL": 2.092, "Kr–C": 2.01, "Molière": 2.061}, "formulas'_errors_in_%_of_r²SCAN's_distance": {"ZBL": 9.6, "Kr–C": 5.3, "Molière": 7.9}, "of_the_methods_but_Hartree–Fock": {"spread_in_%_of_r²SCAN's_distance": 4.2, "against_ZBL": "all stop the atoms closer together"}}, {"energy_eV": 10, "distance_Å": {"r²SCAN": 1.61, "LDA": 1.589, "PBE0": 1.61, "ωB97M-V": 1.617, "Hartree–Fock": 1.645, "MP2": 1.622, "CCSD(T)": 1.626, "ZBL": 1.659, "Kr–C": 1.642, "Molière": 1.712}, "formulas'_errors_in_%_of_r²SCAN's_distance": {"ZBL": 3.0, "Kr–C": 2.0, "Molière": 6.3}, "of_the_methods_but_Hartree–Fock": {"spread_in_%_of_r²SCAN's_distance": 2.3, "against_ZBL": "all stop the atoms closer together"}}, {"energy_eV": 30, "distance_Å": {"r²SCAN": 1.332, "LDA": 1.321, "PBE0": 1.332, "ωB97M-V": 1.335, "Hartree–Fock": 1.349, "MP2": 1.339, "CCSD(T)": 1.34, "ZBL": 1.314, "Kr–C": 1.322, "Molière": 1.404}, "formulas'_errors_in_%_of_r²SCAN's_distance": {"ZBL": -1.4, "Kr–C": -0.8, "Molière": 5.3}, "of_the_methods_but_Hartree–Fock": {"spread_in_%_of_r²SCAN's_distance": 1.5, "against_ZBL": "all stop the atoms farther apart"}}, {"energy_eV": 100, "distance_Å": {"r²SCAN": 1.015, "LDA": 1.009, "PBE0": 1.015, "ωB97M-V": 1.017, "Hartree–Fock": 1.023, "MP2": 1.019, "CCSD(T)": 1.019, "ZBL": 0.987, "Kr–C": 0.999, "Molière": 1.081}, "formulas'_errors_in_%_of_r²SCAN's_distance": {"ZBL": -2.8, "Kr–C": -1.6, "Molière": 6.4}, "of_the_methods_but_Hartree–Fock": {"spread_in_%_of_r²SCAN's_distance": 1.0, "against_ZBL": "all stop the atoms farther apart"}}, {"energy_eV": 300, "distance_Å": {"r²SCAN": 0.736, "LDA": 0.733, "PBE0": 0.735, "ωB97M-V": 0.736, "Hartree–Fock": 0.738, "MP2": 0.737, "CCSD(T)": 0.737, "ZBL": 0.73, "Kr–C": 0.74, "Molière": 0.806}, "formulas'_errors_in_%_of_r²SCAN's_distance": {"ZBL": -0.8, "Kr–C": 0.6, "Molière": 9.5}, "of_the_methods_but_Hartree–Fock": {"spread_in_%_of_r²SCAN's_distance": 0.5, "against_ZBL": "all stop the atoms farther apart"}}, {"energy_eV": 1000, "distance_Å": {"r²SCAN": 0.508, "LDA": 0.506, "PBE0": 0.508, "ωB97M-V": 0.508, "Hartree–Fock": 0.509, "MP2": 0.509, "CCSD(T)": 0.509, "ZBL": 0.4965, "Kr–C": 0.505, "Molière": 0.537}, "formulas'_errors_in_%_of_r²SCAN's_distance": {"ZBL": -2.2, "Kr–C": -0.6, "Molière": 5.8}, "of_the_methods_but_Hartree–Fock": {"spread_in_%_of_r²SCAN's_distance": 0.4, "against_ZBL": "all stop the atoms farther apart"}}, {"energy_eV": 3000, "distance_Å": {"r²SCAN": 0.3317, "LDA": 0.3312, "PBE0": 0.3316, "ωB97M-V": 0.3317, "Hartree–Fock": 0.332, "MP2": 0.3319, "CCSD(T)": 0.3319, "ZBL": 0.3297, "Kr–C": 0.3337, "Molière": 0.3394}, "formulas'_errors_in_%_of_r²SCAN's_distance": {"ZBL": -0.6, "Kr–C": 0.6, "Molière": 2.3}, "of_the_methods_but_Hartree–Fock": {"spread_in_%_of_r²SCAN's_distance": 0.2, "against_ZBL": "all stop the atoms farther apart"}}]}, "momentum_transfer_cross_section": {"about": "The classical scattering integral of 1 − cos θ over the impact area, at that energy in the centre-of-mass frame, by our own quadrature. A calculated curve counts only where it's positive, so the pair's attraction is left out. The nuclear stopping is the energy that the moving atom loses to one at rest, integrated over the impact area, and so is that area times half its loss in a head-on collision. It's for the elements' mean masses, and leaves out electronic stopping.", "values": [{"energy_eV": 100, "area_Å²": {"r²SCAN": 3.9, "LDA": 3.85, "PBE0": 3.9, "ωB97M-V": 3.91, "Hartree–Fock": 3.96, "MP2": 3.93, "CCSD(T)": 3.93, "ZBL": 3.66, "Kr–C": 3.75, "Molière": 4.34}, "formulas'_errors_in_%_of_r²SCAN's_area": {"ZBL": -6.2, "Kr–C": -3.9, "Molière": 11.2}, "nuclear_stopping": {"Si on Kr": {"energy_in_the_laboratory_eV": 134, "eV_Å²": {"r²SCAN": 196.0, "ZBL": 184.0}}, "Kr on Si": {"energy_in_the_laboratory_eV": 398, "eV_Å²": {"r²SCAN": 584.0, "ZBL": 548.0}}}}, {"energy_eV": 300, "area_Å²": {"r²SCAN": 2.16, "LDA": 2.14, "PBE0": 2.15, "ωB97M-V": 2.16, "Hartree–Fock": 2.17, "MP2": 2.16, "CCSD(T)": 2.16, "ZBL": 2.07, "Kr–C": 2.13, "Molière": 2.53}, "formulas'_errors_in_%_of_r²SCAN's_area": {"ZBL": -3.9, "Kr–C": -1.1, "Molière": 17.2}, "nuclear_stopping": {"Si on Kr": {"energy_in_the_laboratory_eV": 401, "eV_Å²": {"r²SCAN": 325.0, "ZBL": 312.0}}, "Kr on Si": {"energy_in_the_laboratory_eV": 1195, "eV_Å²": {"r²SCAN": 969.0, "ZBL": 930.0}}}}, {"energy_eV": 1000, "area_Å²": {"r²SCAN": 1.04, "LDA": 1.03, "PBE0": 1.04, "ωB97M-V": 1.04, "Hartree–Fock": 1.04, "MP2": 1.04, "CCSD(T)": 1.04, "ZBL": 1.01, "Kr–C": 1.04, "Molière": 1.21}, "formulas'_errors_in_%_of_r²SCAN's_area": {"ZBL": -3.1, "Kr–C": 0.0, "Molière": 16.5}, "nuclear_stopping": {"Si on Kr": {"energy_in_the_laboratory_eV": 1335, "eV_Å²": {"r²SCAN": 521.0, "ZBL": 505.0}}, "Kr on Si": {"energy_in_the_laboratory_eV": 3984, "eV_Å²": {"r²SCAN": 1560.0, "ZBL": 1510.0}}}}, {"energy_eV": 3000, "area_Å²": {"r²SCAN": 0.48, "LDA": 0.478, "PBE0": 0.479, "ωB97M-V": 0.48, "Hartree–Fock": 0.481, "MP2": 0.481, "CCSD(T)": 0.481, "ZBL": 0.468, "Kr–C": 0.482, "Molière": 0.524}, "formulas'_errors_in_%_of_r²SCAN's_area": {"ZBL": -2.4, "Kr–C": 0.5, "Molière": 9.2}, "nuclear_stopping": {"Si on Kr": {"energy_in_the_laboratory_eV": 4005, "eV_Å²": {"r²SCAN": 723.0, "ZBL": 705.0}}, "Kr on Si": {"energy_in_the_laboratory_eV": 11951, "eV_Å²": {"r²SCAN": 2160.0, "ZBL": 2100.0}}}}]}, "electronic_states": {"about": "In r²SCAN. The screening is the energy as a share of the bare nuclei's repulsion. The spin is the excess of electrons with one spin over those with the other, or 2S. Where S² is well over S(S + 1), the determinant mixes several spin states, and its spin needn't be the true ground state's. Other methods' spins are given where their lowest configuration's differs. A dipole is positive if the second atom's end is. The next configuration's energy is over the lowest's, and is given only where one that was run lies within 1 eV. It has to differ in its numbers of σ, π, δ or φ electrons, or of doubly filled orbitals.", "values": [{"distance_Å": 0.2, "screening": 0.262, "electrons": "22 σ, 20 π, 8 δ", "spin": 0, "S²": 0.0, "highest_filled_level_eV": -4.68, "dipole_D": 2.08, "starts_tried": 6}, {"distance_Å": 0.25, "screening": 0.204, "electrons": "22 σ, 22 π, 6 δ", "spin": 4, "S²": 6.01, "highest_filled_level_eV": -4.0, "dipole_D": 1.01, "next_configuration_eV": 0.1, "starts_tried": 22}, {"distance_Å": 0.3, "screening": 0.159, "electrons": "22 σ, 22 π, 6 δ", "spin": 4, "S²": 6.01, "highest_filled_level_eV": -4.37, "dipole_D": 0.38, "starts_tried": 19}, {"distance_Å": 0.35, "screening": 0.126, "electrons": "22 σ, 22 π, 6 δ", "spin": 4, "S²": 6.01, "highest_filled_level_eV": -4.92, "dipole_D": 0.29, "starts_tried": 17}, {"distance_Å": 0.4, "screening": 0.103, "electrons": "22 σ, 22 π, 6 δ", "spin": 4, "S²": 6.01, "highest_filled_level_eV": -4.29, "dipole_D": 0.59, "starts_tried": 16}, {"distance_Å": 0.45, "screening": 0.086, "electrons": "22 σ, 22 π, 6 δ", "spin": 4, "S²": 6.01, "highest_filled_level_eV": -3.57, "dipole_D": 0.89, "next_configuration_eV": 0.84, "starts_tried": 18}, {"distance_Å": 0.5, "screening": 0.072, "electrons": "22 σ, 22 π, 6 δ", "spin": 4, "S²": 6.01, "highest_filled_level_eV": -2.97, "dipole_D": 1.01, "next_configuration_eV": 0.79, "starts_tried": 19}, {"distance_Å": 0.6, "screening": 0.049, "electrons": "23 σ, 21 π, 6 δ", "spin": 4, "S²": 6.0, "highest_filled_level_eV": -2.88, "dipole_D": 2.29, "spin_in_other_methods": {"LDA": 2, "PBE0": 2, "ωB97M-V": 2, "MP2": 2, "CCSD(T)": 2}, "next_configuration_eV": 0.09, "starts_tried": 23}, {"distance_Å": 0.7, "screening": 0.0341, "electrons": "24 σ, 20 π, 6 δ", "spin": 0, "S²": 1.0, "highest_filled_level_eV": -2.92, "dipole_D": 3.14, "spin_in_other_methods": {"LDA": 2, "PBE0": 2, "ωB97M-V": 2, "Hartree–Fock": 2, "MP2": 2, "CCSD(T)": 2}, "next_configuration_eV": 0.11, "starts_tried": 20}, {"distance_Å": 0.8, "screening": 0.025, "electrons": "24 σ, 21 π, 5 δ", "spin": 2, "S²": 2.06, "highest_filled_level_eV": -3.07, "dipole_D": 4.08, "next_configuration_eV": 0.28, "starts_tried": 21}, {"distance_Å": 0.9, "screening": 0.019, "electrons": "24 σ, 22 π, 4 δ", "spin": 2, "S²": 2.01, "highest_filled_level_eV": -3.26, "dipole_D": 4.8, "next_configuration_eV": 0.6, "starts_tried": 18}, {"distance_Å": 1.0, "screening": 0.0146, "electrons": "24 σ, 22 π, 4 δ", "spin": 2, "S²": 2.01, "highest_filled_level_eV": -3.18, "dipole_D": 4.67, "starts_tried": 16}, {"distance_Å": 1.1, "screening": 0.0111, "electrons": "24 σ, 22 π, 4 δ", "spin": 2, "S²": 2.02, "highest_filled_level_eV": -3.16, "dipole_D": 4.58, "starts_tried": 15}, {"distance_Å": 1.2, "screening": 0.0083, "electrons": "24 σ, 22 π, 4 δ", "spin": 2, "S²": 2.02, "highest_filled_level_eV": -3.2, "dipole_D": 4.58, "starts_tried": 15}, {"distance_Å": 1.3, "screening": 0.0061, "electrons": "24 σ, 22 π, 4 δ", "spin": 2, "S²": 2.02, "highest_filled_level_eV": -3.29, "dipole_D": 4.64, "starts_tried": 14}, {"distance_Å": 1.4, "screening": 0.00444, "electrons": "24 σ, 22 π, 4 δ", "spin": 2, "S²": 2.02, "highest_filled_level_eV": -3.42, "dipole_D": 4.69, "starts_tried": 11}, {"distance_Å": 1.5, "screening": 0.0032, "electrons": "24 σ, 22 π, 4 δ", "spin": 2, "S²": 2.02, "highest_filled_level_eV": -3.54, "dipole_D": 4.72, "starts_tried": 10}, {"distance_Å": 1.6, "screening": 0.0023, "electrons": "24 σ, 22 π, 4 δ", "spin": 2, "S²": 2.02, "highest_filled_level_eV": -3.66, "dipole_D": 4.67, "starts_tried": 10}, {"distance_Å": 1.8, "screening": 0.00116, "electrons": "24 σ, 22 π, 4 δ", "spin": 2, "S²": 2.02, "highest_filled_level_eV": -3.87, "dipole_D": 4.39, "starts_tried": 10}, {"distance_Å": 2.0, "screening": 0.000566, "electrons": "24 σ, 22 π, 4 δ", "spin": 2, "S²": 2.02, "highest_filled_level_eV": -4.05, "dipole_D": 3.9, "starts_tried": 10}, {"distance_Å": 2.2, "screening": 0.000256, "electrons": "24 σ, 22 π, 4 δ", "spin": 2, "S²": 2.02, "highest_filled_level_eV": -4.19, "dipole_D": 3.3, "starts_tried": 10}, {"distance_Å": 2.4, "screening": 9.62e-05, "electrons": "24 σ, 22 π, 4 δ", "spin": 2, "S²": 2.02, "highest_filled_level_eV": -4.33, "dipole_D": 2.69, "starts_tried": 10}, {"distance_Å": 2.6, "screening": 1.71e-05, "electrons": "24 σ, 22 π, 4 δ", "spin": 2, "S²": 2.01, "highest_filled_level_eV": -4.45, "dipole_D": 2.12, "starts_tried": 10}, {"distance_Å": 2.8, "screening": -1.91e-05, "electrons": "24 σ, 22 π, 4 δ", "spin": 2, "S²": 2.01, "highest_filled_level_eV": -4.56, "dipole_D": 1.61, "next_configuration_eV": 0.78, "starts_tried": 10}]}, "convergence_with_the_basis": [{"distance_Å": 0.35, "r²SCAN_eV": {"double_zeta": 2647.8, "triple_zeta": 2622.6, "quadruple_zeta": 2620.7}, "triple_over_quadruple_in_%": 0.1}, {"distance_Å": 0.7, "r²SCAN_eV": {"double_zeta": 355.9, "triple_zeta": 353.9, "quadruple_zeta": 353.5}, "triple_over_quadruple_in_%": 0.1}, {"distance_Å": 1.3, "r²SCAN_eV": {"double_zeta": 34.26, "triple_zeta": 34.06, "quadruple_zeta": 34.01}, "triple_over_quadruple_in_%": 0.1}, {"distance_Å": 2.0, "r²SCAN_eV": {"double_zeta": 2.139, "triple_zeta": 2.054, "quadruple_zeta": 2.039}, "triple_over_quadruple_in_%": 0.7}], "against_VASP": {"about": "How close VASP's PAW files can come. These are other runs than those above: r²SCAN without spin and with Fermi smearing of 0.3 eV, for the pair and its atoms, so that both codes treat spin and occupations alike. The values are free energies. VASP had its PBE-made files, a cubic box of 11 Å and the stated cutoff. Its error is against PySCF with all electrons, and includes those of its frozen cores, its overlapping spheres, its cutoff and its box, and that of PySCF's basis. The box's reached 3.5% in tests with Cs, at 3 eV. VASP's error is given as a percentage only where the all-electron repulsion is over 3 eV. A null is a run that didn't converge or finish, as VASP's may not where its spheres overlap far.", "values": [{"distance_Å": 0.8, "all_electrons_eV": 226.8, "VASP_eV": {"Si and Kr at 400 eV": 208.8, "Si_sv_GW and Kr_GW at 900 eV": 193.6}, "error_in_%": {"Si and Kr at 400 eV": -7.9, "Si_sv_GW and Kr_GW at 900 eV": -14.6}}, {"distance_Å": 0.9, "all_electrons_eV": 153.2, "VASP_eV": {"Si and Kr at 400 eV": 152.2, "Si_sv_GW and Kr_GW at 900 eV": 130.9}, "error_in_%": {"Si and Kr at 400 eV": -0.6, "Si_sv_GW and Kr_GW at 900 eV": -14.5}}, {"distance_Å": 1.0, "all_electrons_eV": 105.9, "VASP_eV": {"Si and Kr at 400 eV": 107.4, "Si_sv_GW and Kr_GW at 900 eV": 93.48}, "error_in_%": {"Si and Kr at 400 eV": 1.4, "Si_sv_GW and Kr_GW at 900 eV": -11.7}}, {"distance_Å": 1.1, "all_electrons_eV": 73.23, "VASP_eV": {"Si and Kr at 400 eV": 73.47, "Si_sv_GW and Kr_GW at 900 eV": 68.07}, "error_in_%": {"Si and Kr at 400 eV": 0.3, "Si_sv_GW and Kr_GW at 900 eV": -7.1}}, {"distance_Å": 1.2, "all_electrons_eV": 50.18, "VASP_eV": {"Si and Kr at 400 eV": 49.55, "Si_sv_GW and Kr_GW at 900 eV": 49.1}, "error_in_%": {"Si and Kr at 400 eV": -1.2, "Si_sv_GW and Kr_GW at 900 eV": -2.1}}, {"distance_Å": 1.3, "all_electrons_eV": 34.07, "VASP_eV": {"Si and Kr at 400 eV": 33.36, "Si_sv_GW and Kr_GW at 900 eV": 34.64}, "error_in_%": {"Si and Kr at 400 eV": -2.1, "Si_sv_GW and Kr_GW at 900 eV": 1.7}}, {"distance_Å": 1.4, "all_electrons_eV": 23.02, "VASP_eV": {"Si and Kr at 400 eV": 22.53, "Si_sv_GW and Kr_GW at 900 eV": 23.85}, "error_in_%": {"Si and Kr at 400 eV": -2.2, "Si_sv_GW and Kr_GW at 900 eV": 3.6}}, {"distance_Å": 1.5, "all_electrons_eV": 15.53, "VASP_eV": {"Si and Kr at 400 eV": 15.27, "Si_sv_GW and Kr_GW at 900 eV": 16.1}, "error_in_%": {"Si and Kr at 400 eV": -1.7, "Si_sv_GW and Kr_GW at 900 eV": 3.6}}, {"distance_Å": 1.6, "all_electrons_eV": 10.49, "VASP_eV": {"Si and Kr at 400 eV": 10.37, "Si_sv_GW and Kr_GW at 900 eV": 10.75}, "error_in_%": {"Si and Kr at 400 eV": -1.1, "Si_sv_GW and Kr_GW at 900 eV": 2.5}}, {"distance_Å": 1.8, "all_electrons_eV": 4.816, "VASP_eV": {"Si and Kr at 400 eV": 4.803, "Si_sv_GW and Kr_GW at 900 eV": 4.827}, "error_in_%": {"Si and Kr at 400 eV": -0.3, "Si_sv_GW and Kr_GW at 900 eV": 0.2}}, {"distance_Å": 2.0, "all_electrons_eV": 2.235, "VASP_eV": {"Si and Kr at 400 eV": 2.239, "Si_sv_GW and Kr_GW at 900 eV": 2.226}}]}, "run_times": ["a free atom's levels in PySCF, in r²SCAN and then Hartree–Fock, to choose its frozen core, 2 runs (1 atoms): 2 to 3 s each on 16 vCPUs (AMD EPYC, Intel Xeon).", "all-electron runs of a free atom in PySCF: a search of its configurations in r²SCAN, and then LDA, PBE0, ωB97M-V, Hartree–Fock, MP2 and CCSD(T), 2 runs (1 atoms): 9 to 44 s each on 16 vCPUs (AMD EPYC, Intel Xeon).", "all-electron runs of the pair at each distance in PySCF: a search of its configurations in r²SCAN, and then LDA, PBE0, ωB97M-V, Hartree–Fock, MP2 and CCSD(T) (2 atoms): 1,048 s on 32 vCPUs (AMD EPYC).", "a search of the pair's configurations, in all-electron Hartree–Fock in PySCF (2 atoms): 350 s on 16 vCPUs (AMD EPYC).", "all-electron r²SCAN single points without spin in PySCF, of the pair and its atoms (2 atoms): 55 s on 16 vCPUs (AMD EPYC)."]}